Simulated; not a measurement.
{"formula": "Y3MnAlS7", "space_group": "P6_3", "property": "Raman spectrum", "method": {"name": "harmonic modes at Γ, from force constants by displacements in r²SCAN, and Born charges and Raman tensors by perturbation theory in PBEsol, with Placzek's formula for a powder's areas at 532 nm and 300 K, off resonance", "program": "The DFT code, with our own scripts for the modes, their symmetries and their areas", "known_error": "In our tests on 11 magnets with a gap, ten of them with a U, half of 62 measured Raman lines were met within 1.2%, and nine in ten within 3.8%."}, "notes": ["Strongest means of largest area. Widths aren't calculated, and a narrow line may stand taller.", "At third order the DFT code takes a magnet only in a GGA without a U, whose gap is usually far too narrow, and the response may then be several times too large. So the lines' areas, the permittivity and any longitudinal frequency are unsettled, and nothing that rests on them counts as a value.", "Only a few kinds of bond are examined in naming a mode's motion, so it may also stretch others.", "Scattering by magnons is left out.", "The remaining notes are on the crystal's structure and ground state.", "r²SCAN can choose the wrong magnetic order, or give one to a crystal that really has none."], "caution": "Some of these results are doubtful; see the notes after them.", "structure": {"cell": {"a": 9.683, "c": 6.148}, "sites": [["Y", "6c", 0.1514, 0.3799, 0], ["Mn", "2a", 0, 0, 0.3217], ["Al", "2b", "1/3", "2/3", 0.4241], ["S", "2b", "1/3", "2/3", 0.7875], ["S", "6c", 0.0934, 0.5733, 0.2679], ["S", "6c", 0.1043, 0.2425, 0.5876]], "relaxed_in": "r²SCAN", "starting_structure": "a calculated one from the Materials Project"}, "values": {"lines_allowed_by_symmetry": 34, "strongest_line_cm-1": null, "strongest_line_percent_of_area": null, "strongest_line_efficiency_1e-9_per_cm_per_sr": null, "total_efficiency_1e-9_per_cm_per_sr": null, "lines": [{"frequency_cm-1": 64, "symmetry": "A", "area_percent_of_strongest": null, "kinetic_energy_and_motion": "Y 81%, S 18%"}, {"frequency_cm-1": 91, "symmetry": "E2", "area_percent_of_strongest": null, "kinetic_energy_and_motion": "Y 77%, S 20%"}, {"frequency_cm-1": 98, "symmetry": "A", "area_percent_of_strongest": null, "kinetic_energy_and_motion": "Mn 63%, S 22%"}, {"frequency_cm-1": 98, "symmetry": "E1", "area_percent_of_strongest": null, "kinetic_energy_and_motion": "Y 77%"}, {"frequency_cm-1": 105, "symmetry": "E1", "area_percent_of_strongest": null, "kinetic_energy_and_motion": "Y 70%, Mn 18%"}, {"frequency_cm-1": 105, "symmetry": "E2", "area_percent_of_strongest": null, "kinetic_energy_and_motion": "Y 54%, Mn 25%, S 18%"}, {"frequency_cm-1": 115, "symmetry": "E2", "area_percent_of_strongest": null, "kinetic_energy_and_motion": "Y 74%, S 16%"}, {"frequency_cm-1": 133, "symmetry": "E2", "area_percent_of_strongest": null, "kinetic_energy_and_motion": "Mn 44%, S 25%, Y 23%"}, {"frequency_cm-1": 137, "symmetry": "E1", "area_percent_of_strongest": null, "kinetic_energy_and_motion": "S 50%, Al 18%, Y 17%"}, {"frequency_cm-1": 158, "symmetry": "E2", "area_percent_of_strongest": null, "kinetic_energy_and_motion": "S 47%, Y 26%, Al 24%"}, {"frequency_cm-1": 159, "symmetry": "A", "area_percent_of_strongest": null, "kinetic_energy_and_motion": "S 69%, Mn 19%"}, {"frequency_cm-1": 162, "symmetry": "E1", "area_percent_of_strongest": null, "kinetic_energy_and_motion": "S 46%, Y 39%"}, {"frequency_cm-1": 180, "symmetry": "A", "area_percent_of_strongest": null, "kinetic_energy_and_motion": "S 52%, Y 43%"}, {"frequency_cm-1": 197, "symmetry": "E1", "area_percent_of_strongest": null, "kinetic_energy_and_motion": "S 76%, Y 23%"}, {"frequency_cm-1": 202, "symmetry": "E2", "area_percent_of_strongest": null, "kinetic_energy_and_motion": "S 84%"}, {"frequency_cm-1": 203, "symmetry": "A", "area_percent_of_strongest": null, "kinetic_energy_and_motion": "S 72%, Y 19%"}, {"frequency_cm-1": 205, "symmetry": "A", "area_percent_of_strongest": null, "kinetic_energy_and_motion": "S 55%, Y 39%"}, {"frequency_cm-1": 213, "symmetry": "E2", "area_percent_of_strongest": null, "kinetic_energy_and_motion": "S 81%, Y 16%"}, {"frequency_cm-1": 214, "symmetry": "E1", "area_percent_of_strongest": null, "kinetic_energy_and_motion": "S 75%"}, {"frequency_cm-1": 225, "symmetry": "A", "area_percent_of_strongest": null, "kinetic_energy_and_motion": "S 62%, Y 38%"}, {"frequency_cm-1": 232, "symmetry": "E1", "area_percent_of_strongest": null, "kinetic_energy_and_motion": "S 81%"}, {"frequency_cm-1": 235, "symmetry": "E2", "area_percent_of_strongest": null, "kinetic_energy_and_motion": "S 92%"}, {"frequency_cm-1": 242, "symmetry": "E1", "area_percent_of_strongest": null, "kinetic_energy_and_motion": "S 96%"}, {"frequency_cm-1": 244, "symmetry": "E2", "area_percent_of_strongest": null, "kinetic_energy_and_motion": "S 88%"}, {"frequency_cm-1": 263, "symmetry": "E1", "area_percent_of_strongest": null, "kinetic_energy_and_motion": "S 89%"}, {"frequency_cm-1": 265, "symmetry": "E2", "area_percent_of_strongest": null, "kinetic_energy_and_motion": "S 93%"}, {"frequency_cm-1": 272, "symmetry": "A", "area_percent_of_strongest": null, "kinetic_energy_and_motion": "S 83%, Al 16%"}, {"frequency_cm-1": 279, "symmetry": "E2", "area_percent_of_strongest": null, "kinetic_energy_and_motion": "S 95%"}, {"frequency_cm-1": 295, "symmetry": "A", "area_percent_of_strongest": null, "kinetic_energy_and_motion": "S 89%"}, {"frequency_cm-1": 302, "symmetry": "E1", "area_percent_of_strongest": null, "kinetic_energy_and_motion": "S 85%"}, {"frequency_cm-1": 362, "symmetry": "A", "area_percent_of_strongest": null, "kinetic_energy_and_motion": "S 99%"}, {"frequency_cm-1": 437, "symmetry": "E1", "area_percent_of_strongest": null, "kinetic_energy_and_motion": "Al 55%, S 44%; stretches Al–S"}, {"frequency_cm-1": 453, "symmetry": "E2", "area_percent_of_strongest": null, "kinetic_energy_and_motion": "Al 56%, S 43%; stretches Al–S"}, {"frequency_cm-1": 477, "symmetry": "A", "area_percent_of_strongest": null, "kinetic_energy_and_motion": "Al 60%, S 40%; stretches Al–S"}], "optical_modes_by_where_symmetry_allows_them": {"Raman": "12E2", "Raman and infrared": "11A + 11E1", "neither Raman nor infrared": "12B"}, "mean_electronic_permittivity_in_PBEsol": null}, "ground_state": {"method": "r²SCAN", "program": "dft", "energy_above_hull_meV_per_atom": 12, "magnetic_order": "antiferromagnetic"}, "notes_on_the_results": {"notes": ["By the unsettled areas, the line of largest area, at 272 cm⁻¹ and of symmetry A, has an efficiency of 2808 × 10⁻⁹ per cm and steradian, and 25% of the area of all the transverse lines. Together, they have 11361 × 10⁻⁹ per cm and steradian.", "The line at 295 cm⁻¹ is 87% as strong as the strongest, so a small error could make them change places.", "In the vibration at 272 cm⁻¹, with the largest move of an atom taken as 0.1 Å, the first-order changes of length include +0.04 to +0.05 Å for Mn–S (2.50 to 2.61 Å long) and −0.07 to +0.09 Å for Y–S (2.75 to 2.99 Å long, and changing most at 2.99).", "For the three strongest lines by the unsettled areas, the sites with at least 15% of the kinetic energy are: S2 (49%), S3 (19%) and Al (16%) in the A line at 272 cm⁻¹; S3 (75%) in the A line at 295 cm⁻¹; S3 (53%) and Mn (19%) in the A line at 159 cm⁻¹. An element's sites are numbered in the structure's order.", "With a least direct gap of only 1.04 eV in PBEsol, the Raman strengths are rough, and in our test a gap of 1.2 eV gave ZnO the wrong strongest line. They grow fast as a gap narrows, so any error in the gap shows in them, and a laser of 2.33 eV that is near the real gap, or above it, gives other strengths, by resonance.", "Polar modes are given at their transverse frequencies, with only the Raman area that is scattered within about 15 cm⁻¹ of those. Their longitudinal and oblique waves scatter at other frequencies, up to 491 cm⁻¹, and are left out of the lines, the total and the shares.", "A separate calculation of its harmonic spectrum, by frozen waves, found no imaginary mode at its own wavevectors.", "The remaining notes are on the crystal's structure and ground state.", "Without a U, the gap in r²SCAN of a compound with moments on an open d shell can be several times too narrow."]}, "run_times": {"this_property": ["r²SCAN finite-difference Γ-point phonons with their ground state (24 atoms, 45 k-points, spin-polarised): 23 min on 16 vCPUs (AMD EPYC).", "PBEsol single point, 3 runs (24 atoms, spin-polarised): from 28 s (36 k-points) to 38 s (45 k-points) on 4 vCPUs (AMD EPYC), summing to 98 s.", "PBEsol single point (24 atoms, 96 k-points, spin-polarised): 18 s on 16 vCPUs (AMD EPYC).", "PBEsol DFPT Raman tensors and χ⁽²⁾ with their ground state (24 atoms, 36 k-points, 6×6×6 k-mesh for the field's response in a reduced basis, spin-polarised): 2.1 h on 32 vCPUs (AMD EPYC).", "PBEsol DFPT permittivity and Born charges with their ground state (24 atoms, 45 k-points, further k-points of its own for the field's response, spin-polarised): 1.9 min on 16 vCPUs (AMD EPYC).", "PBEsol single point with band energies, 4 runs (24 atoms, 96 k-points, spin-polarised): from 21 s (bands at 9 k-points) to 65 s (bands at 81 k-points) on 16 vCPUs (AMD EPYC), summing to 2.7 min.", "Together these used 74 vCPU-hours."]}}